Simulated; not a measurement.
{"formula": "HgSnS", "space_group": "Cmcm", "property": "Seebeck coefficient against doping and temperature", "of": {"carriers": "electrons"}, "method": {"name": "Boltzmann equation at a constant relaxation time, on r²SCAN's bands with spin–orbit coupling and without rVV10", "program": "The DFT code and BoltzTraP2 26.3.1", "known_error": "In our tests on six undoped semimetals at 300 K, it had the wrong sign in four, and missed the measured coefficients by 9 to 177 μV/K. In later tests with the DFT code on ScAs and WSi₂, whose bands overlap by over 1 eV, it had the right signs, and missed their small coefficients by up to 7 μV/K. Our only test on a doped crystal whose bands overlap by over 0.1 eV in r²SCAN was Cu₃SbSe₄, which is really a semiconductor, and there it missed measured coefficients by up to 340 μV/K."}, "notes": ["BoltzTraP2 interpolated the bands from 706 k-points that symmetry leaves distinct, and misses further points near the edges by about 4 meV.", "Each mass is that of one parabolic band with as many electrons and the same conductivity or Seebeck coefficient. Those are of the electrons alone, and count the undoped crystal's own among them.", "The values without an axis are for grains of all orientations side by side.", "While one sign of carrier conducts, the coefficient depends on how the relaxation time changes with energy, and not on its length. The second set of values has scattering in proportion to the density of states, which in doped crystals missed measurements by more, nearly always falling short, and sometimes had the wrong sign. Among undoped semimetals it had the measured sign in CoSi, NbP, NbAs, TaAs and ScAs, but on r²SCAN's bands not in Fe₂VAl.", "Doping only moves the Fermi level in the static crystal's bands, which is crude at 10²¹ per cm³. Phonon drag and polarons are left out, and whether the crystal can be so doped or so heated isn't calculated."], "caution": "Some of these results are doubtful; see the notes after them.", "structure": {"cell": {"a": 3.771, "b": 14.245, "c": 5.855}, "sites": [["Hg", "4a", 0, 0, 0], ["Sn", "4c", 0, 0.3249, 0.25], ["S", "4c", 0, 0.7001, 0.25]], "relaxed_in": "r²SCAN+rVV10", "starting_structure": "a calculated one from the Alexandria database"}, "values": {"net_doping_per_cm3": [1e+18, 1e+19, 1e+20, 1e+21], "seebeck_coefficient_microvolt_per_K": {"300 K": [-15, -16, -20, -11], "600 K": [-16, -16, -24, -24], "900 K": [-12, -13, -22, -38]}, "seebeck_coefficient_with_scattering_by_density_of_states_microvolt_per_K": {"300 K": [28, 27, 10, -3], "600 K": [28, 27, 19, -7], "900 K": [17, 17, 15, -8]}, "seebeck_coefficient_by_axis_microvolt_per_K": {"a": {"300 K": [-42, -43, -44, -20], "600 K": [-66, -67, -69, -42], "900 K": [-84, -84, -86, -62]}, "b": {"300 K": [-65, -64, -60, -21], "600 K": [-97, -97, -94, -44], "900 K": [-115, -115, -113, -67]}, "c": {"300 K": [5, 4, 1, 11], "600 K": [20, 19, 14, 17], "900 K": [36, 36, 31, 18]}}, "conductivity_over_relaxation_time_1e18_per_ohm_m_s": {"300 K": [50, 51, 54, 93], "600 K": [54, 54, 57, 92], "900 K": [59, 59, 61, 92]}, "conductivity_over_relaxation_time_by_axis_1e18_per_ohm_m_s": {"a": {"300 K": [29, 29, 34, 90], "600 K": [31, 31, 36, 90], "900 K": [34, 34, 38, 90]}, "b": {"300 K": [24, 25, 31, 100], "600 K": [26, 27, 33, 99], "900 K": [30, 31, 36, 99]}, "c": {"300 K": [98, 98, 98, 88], "600 K": [110, 100, 100, 88], "900 K": [110, 110, 110, 88]}}, "undoped_seebeck_coefficient_microvolt_per_K": {"300 K": -15, "600 K": -15, "900 K": -12}, "undoped_seebeck_coefficient_with_scattering_by_density_of_states_microvolt_per_K": {"300 K": 28, "600 K": 28, "900 K": 17}, "undoped_seebeck_coefficient_by_axis_microvolt_per_K": {"a": {"300 K": -42, "600 K": -66, "900 K": -84}, "b": {"300 K": -65, "600 K": -97, "900 K": -115}, "c": {"300 K": 5, "600 K": 20, "900 K": 36}}, "undoped_conductivity_over_relaxation_time_1e18_per_ohm_m_s": {"300 K": 50, "600 K": 54, "900 K": 59}, "undoped_conductivity_over_relaxation_time_by_axis_1e18_per_ohm_m_s": {"a": {"300 K": 28, "600 K": 31, "900 K": 34}, "b": {"300 K": 24, "600 K": 26, "900 K": 30}, "c": {"300 K": 98, "600 K": 110, "900 K": 110}}, "undoped_carriers_of_each_sign_per_cm3": {"300 K": 1.3e+20, "600 K": 1.6e+20, "900 K": 2e+20}, "fermi_level_above_the_conduction_band_bottom_eV": {"300 K": [0.14, 0.14, 0.17, 0.4], "600 K": [0.13, 0.13, 0.16, 0.4], "900 K": [0.12, 0.12, 0.15, 0.39]}, "conductivity_mass_in_electron_masses": {"300 K": [0.24, 0.24, 0.25, 0.33], "600 K": [0.25, 0.26, 0.26, 0.34], "900 K": [0.28, 0.28, 0.28, 0.35]}, "seebeck_mass_in_electron_masses": {"300 K": [1.0, 1.0, 1.0, 0.61], "600 K": [0.94, 0.94, 0.93, 0.66], "900 K": [0.87, 0.87, 0.86, 0.72]}, "highest_power_factor_over_relaxation_time_1e10_W_per_m_K2_s": {"300 K": 2.8, "600 K": 6.9, "900 K": 14}, "doping_at_that_power_factor_per_cm3": {"300 K": 3e+20, "600 K": 5e+20, "900 K": 1e+21}, "seebeck_coefficient_at_that_power_factor_microvolt_per_K": {"300 K": -21, "600 K": -31, "900 K": -38}, "overlap_of_these_bands_eV": 0.49}, "ground_state": {"method": "r²SCAN+rVV10", "program": "dft", "energy_above_hull_meV_per_atom": 83, "magnetic_order": "none"}, "notes_on_the_results": {"notes": ["The undoped crystal's own electrons and holes change the coefficient by 10 μV/K or more up to 10²⁰ per cm³ at 300 K, up to 10²¹ at 600 K and up to 10²¹ at 900 K, and the second set's often at heavier doping and lower temperature too. Those values hang on the overlap, and on giving electrons and holes the same relaxation time. r²SCAN can close a real gap. HSE06 gives these bands no gap.", "The bands have an overlap of 0.49 eV, against an overlap of 0.57 eV without spin–orbit coupling. A narrow gap or an overlap can change much with the method, and these results with it.", "Within 0.3 eV of their bottom, the conduction bands have minima at a point near k = (0.33, 1, 0) (2 valleys) and at a point near k = (0.5, 0.5, 0.13) (4 valleys, 0.07 eV higher). Here k is in the reciprocal axes of the conventional cell. Valleys with a barrier of under 15 meV between them count as one.", "If the real crystal has a gap, even HSE06 may leave it too narrow or closed, since the structure was relaxed without one, which can move the bonds that set it.", "The undoped values hang on the overlap, and the coefficient above all on the assumption that electrons and holes have the same relaxation time. At 300, 600 and 900 K the two sets disagree even in its sign, so the bands alone don't settle it.", "The highest power factor is sought among the dopings of 10¹⁷ to 10²¹ per cm³ that give the coefficient the carriers' own sign, and leave the Fermi level within 0.5 eV of the overlap. At 900 K it is still rising at one of those limits. At 300, 600 and 900 K its coefficient is under 100 μV/K in size, so the carriers' own conduction of heat would leave a poor thermoelectric."]}, "run_times": {"this_property": ["r²SCAN single point, 2 runs (6 atoms): 5 s (60 k-points) and 13 s (648 k-points) on 4 vCPUs (AMD EPYC).", "r²SCAN single point with band energies, 2 runs (6 atoms, 360 k-points): 8 s (bands at 235 k-points) and 14 s (bands at 794 k-points) on 16 vCPUs (AMD EPYC).", "r²SCAN single point with band energies, 2 runs (6 atoms, 360 k-points): 11 s (bands at 13 k-points) and 11 s (bands at 7 k-points) on 4 vCPUs (AMD EPYC).", "r²SCAN+SOC single point with band energies, 4 runs (6 atoms, 360 k-points): from 15 s (bands at 51 k-points) to 28 s (bands at 253 k-points) on 16 vCPUs (AMD EPYC), summing to 93 s.", "BoltzTraP2, band interpolation and Boltzmann transport (6 atoms, 5 bands, 706 irreducible k-points): 21 s on 4 vCPUs (AMD EPYC).", "BoltzTraP2, band interpolation and search for valleys (6 atoms, 5 bands, 706 irreducible k-points): 18 s on 4 vCPUs (AMD EPYC).", "Together these used 36 vCPU-minutes."]}}